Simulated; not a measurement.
{"formula": "CrRhGa2", "space_group": "Fm-3m", "property": "optical response and colour of a metal", "method": {"name": "r²SCAN", "program": "dft", "known_error": "In our tests on 21 metals, its reflectance near 633 nm missed the measured one by 4 percentage points in the median, but by 19 to 28 in copper, TiN and AuAl₂, and in an earlier test by 38 in VN."}, "notes": ["The spectrum is that of independent particles, without local fields or spin–orbit coupling. The free electrons' damping isn't calculated, but taken as 0.1 eV. The transitions between bands are smeared by 0.1 eV, and their lifetimes, which would smooth peaks and dips, are left out.", "A reflectance is a flat surface's at normal incidence, and the colour is that of its mirror reflection in daylight. They and ε are means over polarisations. The film is free-standing and has that mean ε, and the sunlight is AM1.5G. The sphere is far smaller than the wavelength, and a value for a range is a mean over photon energy.", "These are the figures of the magnetic order that is given, and can change much with that order. The plasma energy and colour can be far off if the moments are false.", "The lowest plasmon is taken as the first energy at which ε₁ rises through zero with an ε₂ under 2, or under 5 if that zero is sharp. The strongest peak of energy loss can lie far higher. Over 8 eV ε₁ often grazes zero, so the plasmon can be many eV wide, and another zero could have counted. Its energy hasn't been tested against measurement.", "The remaining notes are on the crystal's structure and ground state.", "r²SCAN puts the magnetic metals Cr, Fe and Co too low in energy beside many of their compounds, so one that has been made can seem unstable, most of all where that element is among its competing phases.", "r²SCAN can give a metal moments that are too large, or that the real one lacks, and can choose the wrong order."], "values": {"unscreened_plasma_energy_of_free_electrons_eV": 4.34, "lowest_plasmon_eV": 18.95, "interband_onset_eV": null, "reflectance_percent": {"450 nm": 46, "550 nm": 47, "633 nm": 48, "650 nm": 47}, "permittivity_at_633_nm": {"ε1": 5.0, "ε2": 18}, "interband_ε2": {"0.5 eV": 19, "0.75 eV": 23, "1 eV": 22, "1.25 eV": 19, "1.5 eV": 16, "2 eV": 17, "3 eV": 12, "5 eV": 9.5}, "colour_CIELAB": {"L*": 74, "a*": 1, "b*": 2, "C*": 2}, "sunlight_absorbed_by_an_opaque_piece_percent": 50, "daylight_through_a_10_nm_film_percent": 28, "absorption_of_a_small_sphere_in_water_um2_per_um3": {"400 to 700 nm": 15, "700 to 1350 nm": 6.8}, "mean_interband_ε2_from_800_to_2500_nm": 20}, "structure": {"cell": {"a": 6.066}, "sites": [["Cr", "4a", 0, 0, 0], ["Rh", "4b", 0.5, 0.5, 0.5], ["Ga", "8c", 0.25, 0.25, 0.25]], "relaxed_in": "r²SCAN", "starting_structure": "a calculated one from the Alexandria database"}, "ground_state": {"method": "r²SCAN", "program": "dft", "energy_above_hull_meV_per_atom": 37, "magnetic_order": "ferromagnetic"}, "notes_on_the_results": {"notes": ["The mean ε₁ first rises through zero at 1.15 eV, but with an ε₂ of 21 that is too damped to count as a plasmon. The lowest zero that is sharp, or has little loss, is the plasmon at 18.95 eV.", "Up to 8 eV, the mean ε₂ of the transitions between bands has a local peak of 13 at 5.4 eV. It is already over 1 at 0.3 eV, the lowest energy that is looked at, so no onset is given. A clear window, in which it stays under 1 just above the plasmon, is looked for only where the plasmon lies under 5 eV.", "Between 0.5 and 5 eV, a small sphere of it in water absorbs with its most prominent peak at 3.56 eV, where its cross-section for each volume is 31 μm² per μm³ and ε is 2.1 + 8.8i. The sphere's plasmon needs ε₁ near −3.5 and a small ε₂."]}, "run_times": {"this_property": ["r²SCAN single point with independent-particle optics (4 atoms, 16×16×16 k-mesh, 61 bands, k·p interpolation between the k-points, spin-polarised): 91 s on 4 vCPUs (Intel Xeon)."]}}